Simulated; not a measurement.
{"formula": "Ca2LaAg2", "space_group": "P4/mbm", "property": "relaxed structure and formation energy", "method": {"name": "r²SCAN", "program": "dft", "known_error": "On alloys and other crystals with few anions or none in our tests, it missed measured formation enthalpies by 0.05 eV per atom and volumes by 1.5% on average. Its competing phases and elements may have used any of our builds. Put on one zero, their energies agreed within 0.13 meV per atom in nine of ten, but about one magnetic run in fifty ended in another state."}, "notes": ["A learned potential took the relaxation's first steps, and DFT finished it. No distortion of lower symmetry was looked for, except any that an order of spins or orbitals brings, so the crystal may be unstable against one.", "The hull is built from a list of measured and predicted phases of these elements, in the same method. Most of those were relaxed by a learned potential and then loosely by DFT, which in a few left the potential's cell as it was.", "In our tests the cohesive energies of 22 transition metals missed by 0.4 eV per atom on average, and a compound carries its elements' errors in proportion.", "The states at the Fermi level are averaged over about 0.1 eV.", "The formation energy is relative to fcc Ca, double hcp La and fcc Ag.", "Our list of phases has no other structure of this formula, so none was compared."], "structure": {"cell": {"a": 8.009, "c": 4.586}, "sites": [["Ca", "4g", 0.1653, 0.6653, 0], ["La", "2b", 0, 0, 0.5], ["Ag", "4h", 0.376, 0.876, 0.5]], "relaxed_in": "r²SCAN", "before_relaxation": {"source": "a calculated one from the Alexandria database", "space_group": "P4/mbm", "cell": {"a": 8.121, "c": 4.496}, "sites": [["Ca", "4g", 0.1653, 0.6653, 0], ["La", "2b", 0, 0, 0.5], ["Ag", "4h", 0.3739, 0.8739, 0.5]]}}, "values": {"formation_energy_eV_per_atom": -0.219, "energy_above_hull_meV_per_atom": 36, "cohesive_energy_eV_per_atom": 2.99, "band_gap_eV": 0.0, "states_at_fermi_level_per_eV_per_atom": 0.65, "unenhanced_sommerfeld_coefficient_mJ_per_K2_per_mol_of_atoms": 1.54, "density_g_per_cm3": 4.91, "volume_Å3_per_atom": 29.42, "magnetic_order": "none", "dimensions_of_bonding": 3, "is_polar": false, "nearest_neighbours_Å": {"Ag–Ag": 2.81, "La–Ag": 3.17, "Ca–Ag": 3.28}, "neighbours": {"Ca": "6 Ag (4 at 3.28 and 2 at 3.31 Å), 1 Ca at 3.75 Å and 4 La at 3.77 Å", "La": "4 Ag at 3.17 Å and 8 Ca at 3.77 Å [distorted cuboctahedron]", "Ag": "1 Ag at 2.81 Å, 2 La at 3.17 Å and 6 Ca (4 at 3.28 and 2 at 3.31 Å)"}, "lowest_mixture_of_other_formulas": [{"formula": "Ca5Ag3", "space_group": "I4/mcm", "share_of_atoms": 0.457, "formation_energy_eV_per_atom": -0.257, "structure_is_from": "the Materials Project"}, {"formula": "CaLaAg2", "space_group": "Fm-3m", "share_of_atoms": 0.457, "formation_energy_eV_per_atom": -0.302, "structure_is_from": "the Materials Project"}, {"formula": "La", "share_of_atoms": 0.086}], "energy_above_that_mixture_meV_per_atom": 36}, "notes_on_the_results": {"notes": ["No lower state came from starting with parallel or opposed spins."]}, "run_times": {"relaxation_and_ground_state": ["The learned potential PET-MAD, first guess at the structure, which DFT may not use (10 atoms): 13 s on 4 vCPUs (AMD EPYC).", "r²SCAN single point, 7 runs (10 atoms): from 9 s (128 k-points, spin-polarised, light settings) to 24 s (300 k-points) on 4 vCPUs (AMD EPYC), summing to 2.0 min.", "r²SCAN single point, 3 runs (20 atoms, 64 k-points, spin-polarised, light settings): 17 to 32 s each on 16 vCPUs (AMD EPYC), summing to 69 s.", "r²SCAN relaxation (10 atoms, 160 k-points, 5 steps): 11 s on 16 vCPUs (AMD EPYC).", "r²SCAN single point with band energies (10 atoms, 160 k-points, bands at 98 k-points): 13 s on 16 vCPUs (AMD EPYC).", "Together these used 34 vCPU-minutes."]}}